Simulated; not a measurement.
{"formula": "Mn(H2PO4)2·4H2O", "space_group": "P-1", "property": "refractive index and optical absorption", "method": {"name": "r²SCAN+U+rVV10 by independent particles, moved to HSE06's gap, without excitons, local fields, phonons or spin–orbit coupling", "program": "dft", "known_error": "We have no test on magnets, and in our tests on 54 other crystals with direct gaps over 1.2 eV, it missed the refractive index measured below the gap by 3% on average."}, "notes": ["In a magnet one shift for all transitions is crude, and those within an ion's own shell, which colour many such crystals, are missing. Local fields would lower the index and the absorption most for light polarised perpendicular to its chains.", "The onsets share the error of HSE06's gap. We have no test on such salts of divalent manganese, and in our tests on ten ionic halides without moments, to which it gave 4 to 6 eV, HSE06 was 1.1 to 2.6 eV narrower than the measured band gap.", "The remaining notes are on the crystal's structure and ground state.", "In our tests on oxides of divalent Mn or Ni, the gap in r²SCAN with a U was mostly too narrow, by up to 1.8 eV.", "r²SCAN+U+rVV10 can choose the wrong magnetic order, or give one to a crystal that really has none."], "structure": {"cell": {"a": 7.584, "b": 7.771, "c": 9.146, "alpha": 67.3, "beta": 85.52, "gamma": 73.4}, "sites": [["Mn", "2i", 0.1455, 0.2277, 0.2985], ["H", "2i", 0.0088, 0.3235, 0.8046], ["H", "2i", 0.1711, 0.6272, 0.5056], ["H", "2i", 0.1806, 0.7327, 0.8765], ["H", "2i", 0.2121, 0.8716, 0.0944], ["H", "2i", 0.3042, 0.0385, 0.0689], ["H", "2i", 0.3252, 0.994, 0.8557], ["H", "2i", 0.3289, 0.4432, 0.388], ["H", "2i", 0.3553, 0.5001, 0.6027], ["H", "2i", 0.3434, 0.8153, 0.4405], ["H", "2i", 0.413, 0.426, 0.2317], ["H", "2i", 0.4846, 0.7398, 0.134], ["H", "2i", 0.4793, 0.945, 0.3805], ["P", "2i", 0.091, 0.1009, 0.6959], ["P", "2i", 0.2454, 0.4313, 0.9161], ["O", "2i", 0.0242, 0.7945, 0.1946], ["O", "2i", 0.0441, 0.9099, 0.747], ["O", "2i", 0.0548, 0.2319, 0.5242], ["O", "2i", 0.0718, 0.4939, 0.8149], ["O", "2i", 0.263, 0.6077, 0.9521], ["O", "2i", 0.2656, 0.2567, 0.0694], ["O", "2i", 0.3007, 0.0618, 0.7385], ["O", "2i", 0.3048, 0.5822, 0.4954], ["O", "2i", 0.3215, 0.9159, 0.0516], ["O", "2i", 0.3462, 0.365, 0.3219], ["O", "2i", 0.3514, 0.9492, 0.4042], ["O", "2i", 0.4146, 0.3842, 0.8112]], "relaxed_in": "r²SCAN+U+rVV10 (U = 1.7 eV on Mn)", "starting_structure": "a calculated one from the Materials Cloud three-dimensional crystals database, as copied in the data set Massive Atomic Diversity"}, "values": {"refractive_index_at_long_wavelengths": 1.53, "electronic_permittivity": 2.34, "refractive_index_at_589_nm": 1.54, "refractive_index_at_589_nm_by_polarisation": {"at 43° from c": 1.53, "at 34° from a": 1.53, "at 47° from b": 1.56}, "birefringence_at_long_wavelengths": 0.032, "birefringence_at_589_nm": 0.033, "abbe_number": 82, "onset_of_direct_absorption_at_1_per_μm_eV": 6.98, "onset_above_band_gap_eV": 1.49, "onset_of_direct_absorption_at_10_per_μm_eV": 8.77, "direct_absorption_at_589_nm_per_μm": 0, "efficiency_of_an_ideal_solar_cell_0.5_μm_thick_by_direct_absorption_percent": 0.0}, "ground_state": {"method": "r²SCAN+U+rVV10", "program": "dft", "energy_above_hull_meV_per_atom": 0, "magnetic_order": "antiferromagnetic"}, "notes_on_the_results": {"notes": ["Every transition is moved up by 1.21 eV, which makes the least direct gap 5.50 eV, as in HSE06. That is also its band gap.", "The transition across r²SCAN+U+rVV10's least direct gap, at Γ, is forbidden or nearly so: its Kane energy 2|p|²/m is under 0.01 eV. No transition at that point up to 3.0 eV higher has a mean Kane energy of 1 eV.", "Direct absorption that is under 1 per μm, but can still matter in a thick piece, begins at the least direct gap of 5.50 eV.", "Some polarisation reaches 1 per μm at 6.83 eV, and each has done so by 7.05 eV. But they don't all reach it at once until 7.40 eV."]}, "run_times": {"this_property": ["HSE06 single point with band energies (54 atoms, 12 k-points, bands at 6 k-points, spin-polarised): 1.9 min on 16 vCPUs (AMD EPYC).", "r²SCAN+U+rVV10 single point with independent-particle optics, 2 runs (54 atoms, 100 k-points, spin-polarised): 4.5 min (1 k-point for the optics, 89 empty bands) and 35 min (132 empty bands) on 16 vCPUs (AMD EPYC).", "Together these used 11 vCPU-hours."]}}